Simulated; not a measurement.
{"formula": "Ag3Bi3TiSe8", "space_group": "R-3m", "property": "refractive index and optical absorption", "method": {"name": "r²SCAN+rVV10 by independent particles, moved to HSE06's gap, without excitons, local fields, phonons or spin–orbit coupling", "program": "dft", "known_error": "In our tests on 54 crystals with direct gaps over 1.2 eV, it missed the refractive index measured below the gap by 3% on average, while Abbe numbers were about a quarter too high, and absorption near the edge was often only half the measured."}, "notes": ["The onsets share the error of HSE06's gap. In our tests on 56 compounds of Tl, Pb or Bi, HSE06 without spin–orbit coupling missed the measured gap by 0.5 eV on average, and was usually too wide.", "Coordinates of k are in the reciprocal axes of the conventional cell.", "The remaining notes are on the crystal's structure and ground state.", "r²SCAN+rVV10 puts Cu's and Ag's filled d levels too high, so such a compound's gap is typically 0.6 to 1.1 eV too narrow, and can close.", "With spin–orbit coupling a gap in r²SCAN+rVV10 is usually too narrow, so it needn't be nearer the real one than the gap without."], "caution": "Some of these results are doubtful; see the notes after them.", "values": {"refractive_index_at_long_wavelengths": 4.23, "electronic_permittivity": 17.9, "refractive_index_at_589_nm": 4.39, "refractive_index_at_589_nm_by_polarisation": {"across c": 4.3, "along c": 4.57}, "birefringence_at_long_wavelengths": 0.765, "birefringence_at_589_nm": 0.269, "abbe_number": null, "onset_of_direct_absorption_at_1_per_μm_eV": 1.01, "onset_above_band_gap_eV": 0.1, "onset_of_direct_absorption_at_10_per_μm_eV": 1.17, "direct_absorption_at_589_nm_per_μm": 23, "efficiency_of_an_ideal_solar_cell_0.5_μm_thick_by_direct_absorption_percent": 27.5}, "structure": {"cell": {"a": 8.149, "c": 19.68}, "sites": [["Ag", "9d", 0.5, 0, 0.5], ["Bi", "9e", 0.5, 0, 0], ["Ti", "3a", 0, 0, 0], ["Se", "6c", 0, 0, 0.2435], ["Se", "18h", 0.15, 0.85, 0.0784]], "relaxed_in": "r²SCAN+rVV10", "starting_structure": "a calculated one from the Alexandria database"}, "ground_state": {"method": "r²SCAN+rVV10", "program": "dft", "energy_above_hull_meV_per_atom": 38, "magnetic_order": "none"}, "notes_on_the_results": {"notes": ["Every transition is moved up by 0.51 eV, which makes the least direct gap 0.98 eV, as in HSE06. The band gap in HSE06 is 0.91 eV, and without phonons nothing is absorbed between the two.", "The transition across r²SCAN+rVV10's least direct gap, at the zone-boundary point k = (0, 0.5, 1), is weak: its Kane energy 2|p|²/m is 0.35 eV, as a mean over polarisations (0.52 across c and 0.00 along c). The first transition at that point whose mean Kane energy is 1 eV or more lies 0.04 eV higher.", "Some polarisation reaches 1 per μm at 1.01 eV, and at 1.40 eV all of them do, a spread of 0.39 eV. By axis, it is first reached at 1.01 eV across c and 1.40 eV along c.", "Up to 8 eV, the mean ε₂, smoothed by 0.1 eV, has peaks of 12 at 1.6 eV and 28 at 3.1 eV.", "Light of 589 nm lies above the direct gap, so the index there is the real part of a complex one, which we haven't tested and which can change fast with the wavelength. The mean index rises by 0.8223 from 656 to 486 nm, for an Abbe number of 4.1, which doesn't count, since the crystal absorbs at or near those wavelengths.", "Sunlight (AM1.5G) offers 52.1 mA/cm² above the band gap of 0.91 eV, of which a film 500 nm thick on a mirror, with no reflection at its front, absorbs 47.8 by direct transitions. With only the radiative loss of a perfect absorber with that gap, a film's efficiency would be 27.5%. That is as uncertain as the absorption near the edge.", "The shift exceeds the gap that it corrects, so the strength of the absorption near the edge is uncertain. If p, d or f levels of Bi form a band edge, spin–orbit coupling mixes them, which can brighten a weak or forbidden transition, though not one that parity forbids, and can shrink the spread between polarisations.", "Spin–orbit coupling, which is left out, narrows the least direct gap by 0.22 eV, and may move the onsets by as much. A solar cell's efficiency could be far from this one."]}, "run_times": {"this_property": ["HSE06 single point with band energies (15 atoms, 50 k-points, bands at 3 k-points): 53 s on 16 vCPUs (AMD EPYC).", "HSE06 single point (15 atoms, 50 k-points): 33 s on 16 vCPUs (AMD EPYC).", "r²SCAN+rVV10 single point with independent-particle optics (15 atoms, 108 k-points, 195 bands, k·p interpolation between the k-points): 73 s on 4 vCPUs (AMD EPYC).", "r²SCAN+rVV10 single point with independent-particle optics (15 atoms, 108 k-points, 1 k-point for the optics, 25 empty bands): 84 s on 4 vCPUs (Intel Xeon).", "Together these used 33 vCPU-minutes."]}}